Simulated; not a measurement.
{"formula": "Sr3Ni2Rh7", "space_group": "R-3m", "property": "orbital make-up of the electronic states", "method": {"name": "r²SCAN, with Löwdin's projections of the states", "program": "our DFT code", "known_error": "In our tests on 61 crystals, our DFT code and VASP agreed within 0.05 eV on a centre and 1 point on a share nine times in ten, but another choice of orbitals often changes a share by 10 to 60% of itself, and typically moves a centre by 0.1 eV, or by 0.3 for an early metal's d and 0.7 for a metal's p."}, "notes": ["Our DFT code projects the states on free atoms' orbitals, made orthogonal by Löwdin's method, and our own script averages over energy, so counts and shares are approximate.", "A shell's centre is the mean energy of the middle 80% of its filled states, over all its element's atoms, and its marks are the means around their 10% and 90% points. Its count includes its share of the bonds, so a formally empty shell has one too.", "Energies are from the Fermi level, and states are counted down to −12 eV. A shell may have gaps between its marks, so its centre is a mean and needn't be a level. Weight in a distant band can pull a mark far out, and the centre too.", "Densities of states are of both spins, and are converged to about 5%, except beside narrow peaks and in dips. Those at the Fermi level are averaged over about 0.1 eV, so beside a steep edge they take in its tail.", "The rest of the states lies in shells that aren't named, such as most elements' outer s, or in no orbital, as between the atoms. Most metals' empty p shells aren't projected on, so their neighbours' counts and shares take in part of that weight.", "The empty d shell of Sr is projected on for the shares, and not for the counts.", "The d shell of Sr is wide enough to take in part of the neighbours' states, so its weight at the Fermi level can be too high.", "The remaining notes are on the crystal's structure and ground state.", "r²SCAN can give a metal moments that are too large, or that the real one lacks, and can choose the wrong order."], "structure": {"cell": {"a": 5.372, "c": 25.373}, "sites": [["Sr", "3a", 0, 0, 0], ["Sr", "6c", 0, 0, 0.1402], ["Ni", "6c", 0, 0, 0.333], ["Rh", "3b", 0, 0, 0.5], ["Rh", "18h", 0.1654, 0.8346, 0.4108]], "relaxed_in": "r²SCAN", "starting_structure": "a calculated one from the Alexandria database"}, "values": {"filled_shells": {"Ni 3d": {"electrons_per_atom": 8.8, "centre_eV": -1.89, "lower_mark_eV": -3.6, "upper_mark_eV": -0.5}, "Rh 4d": {"electrons_per_atom": 8.5, "centre_eV": -2.16, "lower_mark_eV": -4.0, "upper_mark_eV": -0.5}}, "states_at_the_fermi_level_per_eV_per_atom": 0.84, "mean_states_per_eV_per_atom_in_ranges_from_the_fermi_level": {"−1.5 to 0 eV": 1.75, "−0.3 to 0 eV": 1.08, "0 to 0.3 eV": 0.84, "0 to 1.5 eV": 0.61}, "shares_at_the_fermi_level_percent": {"Rh 4d": 66, "Ni 3d": 21, "Sr 4d": 5, "the rest": 8}, "states_at_the_fermi_level_per_eV_per_atom_of_its_element": {"Sr 4d": 0.17, "Ni 3d": 1.05, "Rh 4d": 0.96}}, "ground_state": {"method": "r²SCAN", "program": "our DFT code", "energy_above_hull_meV_per_atom": 23, "magnetic_order": "antiferromagnetic"}, "notes_on_the_results": {"notes": ["Within 1.5 eV of the Fermi level the density of states, per eV and atom and averaged over about 0.1 eV, is highest (2.41) at −0.65 eV. Within 1.5 eV of the Fermi level it is lowest (0.38) at +1.40 eV."]}, "run_times": {"this_property": ["Our DFT code, r²SCAN single point with density of states, 2 runs (12 atoms, 8×8×8 k-mesh, 14×14×14 k-mesh for the density of states, spin-polarised): 3.2 min each on 16 vCPUs (AMD EPYC).", "Of these, the runs added for the analysis of the shells (methods run: r²SCAN) used 51 vCPU-minutes.", "Of these, the runs added for the analysis of the Fermi level (methods run: r²SCAN) used 51 vCPU-minutes.", "A calculation may also rest on runs that weren't added for it."]}}